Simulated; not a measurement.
{"formula": "Sr2FeSbO6", "space_group": "C2/m", "property": "magnetic ground state among collinear orders", "method": {"name": "r²SCAN+U (U = 2.5 eV on Fe)", "program": "dft", "known_error": "On oxides and halides with a U in our tests, it told rightly whether a magnet has a net moment or is an antiferromagnet in 158 of 184, missed measured ordered moments by 0.3 μB on average, and gave an order to 10 of 11 that really have none. Its competing phases and elements may have used one too. Put on one zero, their energies agreed within 0.13 meV per atom in nine of ten, but about one magnetic run in fifty ended in another state."}, "notes": ["The moments are spins alone, and a site's is that within a sphere whose radius is about 0.4 of its atom's shortest bond.", "A label such as O1 counts that element's sites, in the structure's order.", "The values with spin–orbit coupling rest on a further run, with no atom moved and the spins started along c. All the others leave it out.", "In our tests on oxides, the gap in r²SCAN with a U missed measured ones by 0.5 eV on average, and was about as often too wide as too narrow."], "caution": "Some of these results are doubtful; see the notes after them.", "structure": {"cell": {"a": 9.705, "b": 5.601, "c": 5.637, "beta": 125.49}, "sites": [["Sr", "4i", 0.2501, 0, 0.7476], ["Fe", "2a", 0, 0, 0], ["Sb", "2d", 0, 0.5, 0.5], ["O", "4i", 0.2522, 0, 0.2009], ["O", "8j", 0.0269, 0.2519, 0.2795]], "relaxed_in": "r²SCAN+U (U = 2.5 eV on Fe)", "starting_structure": "a calculated one from the Materials Project"}, "values": {"magnetic_order": "antiferromagnetic", "kind_of_order_is_decided_in_this_method": true, "net_moment_μB_per_formula_unit": 0.0, "site_moments_μB": {"Fe": [4.01, -4.01], "O1": [0.08, -0.08], "O2": [0.07, -0.07]}, "with_spin_orbit": {"sizes_of_spin_moments_μB": {"Fe": 4.01}}, "without_it_on_the_same_k_points": {"sizes_of_spin_moments_μB": {"Fe": 4.01}}, "list_of_orders": [{"order": "the ground state's order (spins opposed in 3/5 of the Fe–Fe pairs at 5.60 Å and all at 5.64 Å)", "energy_meV_per_magnetic_atom": -42}, {"order": "spins opposed in 4/5 of the Fe–Fe pairs at 5.60 Å and none at 5.64 Å", "energy_meV_per_magnetic_atom": -42}, {"order": "spins opposed in 3/5 of the Fe–Fe pairs at 5.60 Å and none at 5.64 Å", "energy_meV_per_magnetic_atom": -31}, {"order": "spins opposed in 2/5 of the Fe–Fe pairs at 5.60 Å and all at 5.64 Å", "energy_meV_per_magnetic_atom": -30}, {"order": "parallel spins", "energy_meV_per_magnetic_atom": 0}]}, "ground_state": {"method": "r²SCAN+U", "program": "dft", "energy_above_hull_meV_per_atom": 0}, "notes_on_the_results": {"notes": ["By their coarse meshes of k-points, the list's energies can be several meV off.", "Spins are opposed in 3/5 of the Fe–Fe pairs at 5.60 Å and in all at 5.64 Å. The spins form alternating (1 1 −1) layers, 4.0 Å apart.", "This is the lowest state found from seven collinear starts. The list's distances and energies, per Fe, are from rougher runs with fewer k-points, on the structure relaxed from parallel spins. With the two compared states relaxed and with the full k-points, this state lies 43 meV per Fe below parallel spins. The list leaves out the state without moments, which lies at +3041.", "In its magnetic order, a distortion shifts atoms by up to 0.01 Å, which is averaged out in the structure that is given."]}}